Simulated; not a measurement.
{"formula": "CaMg6Al", "space_group": "Amm2", "property": "Bader charges", "method": {"name": "r²SCAN, with Bader's analysis of the density", "program": "our DFT code", "known_error": "In our tests on over 100 crystals, our DFT code's and VASP's mean charges of an element differed by 0.01 e in the median, and by about 0.3 e at most, in perchlorates, where our DFT code's match a calculation with all the electrons."}, "notes": ["Sites are numbered by element in the order of the structure's list, and are given only where an element's atoms differ by 0.05 e or more.", "A Bader charge is not an oxidation state: in a salt it's usually smaller, and in an alloy it also counts how the atoms share the space.", "Our own script averages the atoms' charges, and gives any maximum of the density on a bond between two like atoms of a non-metal or metalloid to those atoms.", "Electrons between the atoms, as in an electride, count as an atom's unless the density has a maximum there."], "caution": "The crystal's structure or ground state is in some doubt; see the notes after the results.", "values": {"mean_charges_e": {"Ca": 1.19, "Mg": 0.2, "Al": -2.37}, "charges_of_unlike_sites_e": {"Mg1": -1.22, "Mg2": 0.45, "Mg3": 0.53, "Mg4": 0.44}, "mean_basin_volumes_Å3": {"Ca": 15.8, "Mg": 21.5, "Al": 45.9}}, "structure": {"cell": {"a": 4.844, "b": 7.694, "c": 10.221}, "sites": [["Ca", "2a", 0, 0, 0], ["Mg", "2a", 0, 0, 0.5649], ["Mg", "2b", 0.5, 0, 0.7578], ["Mg", "4d", 0, 0.2007, 0.2774], ["Mg", "4e", 0.5, 0.2082, 0.4844], ["Al", "2b", 0.5, 0, 0.2053]], "relaxed_in": "r²SCAN", "starting_structure": "a calculated one from the Alexandria database"}, "ground_state": {"method": "r²SCAN", "program": "our DFT code", "energy_above_hull_meV_per_atom": 96, "magnetic_order": "none"}, "notes_on_the_results": {"notes": ["The remaining notes are on the crystal's structure and ground state.", "The crystal's relaxation moved far from the starting structure."]}, "run_times": {"this_property": ["Our DFT code, r²SCAN single point with Bader charges (8 atoms, 480 k-points): 32 s on 4 vCPUs (Intel Xeon)."]}}